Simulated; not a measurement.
{"formula": "CsK2ScCl6", "space_group": "R3", "property": "spin–orbit splittings at the band edges", "method": {"name": "r²SCAN with spin–orbit coupling", "program": "dft", "known_error": "In our tests on 11 semiconductors with no atom heavier than tellurium, r²SCAN's split-off energies were typically 5% under the measured ones (in Carrier and Wei, arXiv:cond-mat/0403409), while its gaps are usually too narrow, and its spin splittings have had only one test against measurement (Sakano et al., arXiv:1205.3005)."}, "notes": ["The bands, and so the gap, were made self-consistent with spin–orbit coupling, with no atom moved.", "Coordinates of k are in the reciprocal axes of the conventional cell.", "The remaining notes are on the crystal's structure and ground state.", "The gap of a halide in r²SCAN+rVV10 is typically 25 to 35% too narrow, by our tests."], "values": {"r²SCAN_gap_without_the_coupling_eV": 4.66, "r²SCAN_gap_with_the_coupling_eV": 4.64, "valence_top_at": "near k = (0.46, 0, 0.83)", "conduction_bottom_at": "Γ", "valence_spin_splitting_meV": 13, "valence_spin_splitting_coefficient_α_eV_Å": 0.09, "conduction_spin_splitting_meV": 0, "conduction_spin_splitting_coefficient_α_eV_Å": "under 0.05"}, "structure": {"cell": {"a": 7.633, "c": 19.649}, "sites": [["Cs", "3a", 0, 0, 0], ["K", "3a", 0, 0, 0.2017], ["K", "3a", 0, 0, 0.7224], ["Sc", "3a", 0, 0, 0.5174], ["Cl", "9b", 0.0676, 0.3844, 0.1143], ["Cl", "9b", 0.0859, 0.6878, 0.2627]], "relaxed_in": "r²SCAN+rVV10", "starting_structure": "a calculated one from the Alexandria database"}, "ground_state": {"method": "r²SCAN+rVV10", "program": "dft", "energy_above_hull_meV_per_atom": 69, "magnetic_order": "none"}, "notes_on_the_results": {"notes": ["Without the coupling, the valence edge at the zone-boundary point k = (0.5, 0, 0.5) has three levels within 107 meV. With it, the second pair of levels there lies 69 meV lower than the first, and the third 127 meV lower. The closest fit to one threefold level has a split-off energy of 56 meV. That doesn't count as a value, since without the coupling another level lies only 160 meV beyond them, and may be among those pairs.", "Without the coupling, the conduction edge at Γ has three levels within 53 meV. With it, the second pair of levels there lies 47 meV higher than the first, and the third 63 meV higher. The closest fit to one threefold level has a split-off energy of 22 meV. That doesn't count as a value, since unrelated levels can fit so small an energy by chance.", "Spins at the valence edge: the band's two branches lie 13 meV apart. The edge lies 0.114 Å⁻¹ from the zone-boundary point k = (0.5, 0, 0.5), where time reversal makes them meet, and 3.5 meV higher than the band there. Near that point they part by 2αk, with a linear coefficient α of 0.09 eV Å roughly along [1 −2 1] and next to nothing across it. The spins keep mostly to one axis, roughly along [1 2 0]. Their component along it makes up 95% of their squared length, with each direction of k weighted by its splitting squared. The points that are equivalent to it, or nearly, have other axes, and over them all the share is 45%. Rashba's pattern makes up 50% of the spins' squared length, with the same weights.", "Spins at the conduction edge: the band's two branches lie within 1 meV of each other. Near Γ they have no splitting that is linear in k, or one with a coefficient under 0.05 eV Å. The fit gives about 0.028, which is too small to be resolved here."]}, "run_times": {"this_property": ["r²SCAN single point, 2 runs (10 atoms): 6 s (3×3×3 k-mesh) and 17 s (5×5×5 k-mesh) on 4 vCPUs (Intel Xeon).", "r²SCAN single point with band energies, 3 runs (10 atoms, 3×3×3 k-mesh): from 22 s (bands at 51 k-points) to 30 s (bands at 60 k-points) on 4 vCPUs (Intel Xeon), summing to 74 s.", "r²SCAN+SOC single point with band energies (10 atoms, 3×3×3 k-mesh, with a search for the band edges over many further k-points): 34 s on 16 vCPUs (Intel Xeon).", "Together these used 16 vCPU-minutes."]}}